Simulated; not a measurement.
{"formula": "C12H24Ca2CoN6O24", "space_group": "P-1", "property": "magnetic ordering temperature, exchange couplings and magnons", "method": {"name": "r²SCAN+U+rVV10 (U = 2.3 eV on Co) fit to collinear orders' energies, with a classical Monte Carlo", "program": "The DFT code and UppASD 6.0.2", "known_error": "On oxides and fluorides with a U it was mostly too low, and came within a quarter of the measured ordering temperature for 7 of 9 in our first test but only 1 of 11 in a second, where it gave 0.1 to 2 times the measured one, and it was far too high for a ferromagnetic iodide."}, "notes": ["These values belong to the calculated collinear order, which may well not be the real one, and another order would have others.", "The couplings are from the energies of collinear orders, with the relaxed crystal held. 14 runs were made, in cells of up to 138 atoms. The k-meshes have 8 to 12 points.", "The model leaves out anisotropy, which can hold a collinear order against a small gain.", "The Curie–Weiss temperature is much rougher than an ordering temperature, and can have the wrong sign where couplings compete.", "A coupling's neighbours are the number of such pairs that an atom of its first site has, on average.", "With the same couplings, quantum spins S would have mean-field and Curie–Weiss temperatures (S + 1)/S times as large as these classical ones.", "With a U the couplings and magnons may still be too strong. Classical spins order too low, which can hide that in the temperature.", "The remaining notes are on the crystal's structure and ground state.", "In our tests on oxides, the gap in r²SCAN with a U missed measured ones by 0.5 eV on average, and was about as often too wide as too narrow.", "r²SCAN+U+rVV10 can choose the wrong magnetic order, or give one to a crystal that really has none."], "caution": "Some of these results are doubtful; see the notes after them.", "values": {"curie_temperature_K": null, "mean_field_temperature_K": null, "curie_weiss_temperature_K": -0.1, "model_keeps_the_order": false, "magnon_bandwidth_meV": null, "mean_spins_with_what_they_induce_μB": {"Co": 3.0}, "chief_couplings": [{"pair": "Co–Co", "distance_Å": 6.49, "neighbours": 2, "J_meV": -0.01}, {"pair": "Co–Co", "distance_Å": 7.74, "neighbours": 2, "J_meV": 0.0}, {"pair": "Co–Co", "distance_Å": 8.9, "neighbours": 2, "J_meV": 0.0}]}, "structure": {"cell": {"a": 6.494, "b": 7.736, "c": 13.514, "alpha": 79.8, "beta": 84.63, "gamma": 76.86}, "sites": [["Ca", "2i", 0.1427, 0.3394, 0.4061], ["Co", "1a", 0, 0, 0], ["C", "2i", 0.0298, 0.9412, 0.2139], ["C", "2i", 0.1574, 0.1329, 0.802], ["C", "2i", 0.2208, 0.2438, 0.6156], ["C", "2i", 0.2684, 0.2221, 0.7244], ["C", "2i", 0.364, 0.1908, 0.916], ["C", "2i", 0.47, 0.2847, 0.8378], ["O", "2i", -0.0023, 0.4723, 0.1108], ["O", "2i", 0.0581, 0.6633, 0.7365], ["O", "2i", 0.0862, 0.9196, 0.3025], ["O", "2i", 0.1048, 0.3902, 0.5788], ["O", "2i", 0.1172, 0.0167, 0.1365], ["O", "2i", 0.1501, 0.8069, 0.5153], ["O", "2i", 0.1743, 0.502, 0.2337], ["O", "2i", 0.2032, 0.7481, 1.0036], ["O", "2i", 0.3082, 0.1231, 0.5644], ["O", "2i", 0.3627, 0.1037, 0.3308], ["O", "2i", 0.3951, 0.7188, 0.8255], ["O", "2i", 0.4555, 0.4395, 0.4052], ["N", "2i", 0.0386, 0.438, 0.2004], ["N", "2i", 0.2077, 0.1185, 0.8974], ["N", "2i", 0.4211, 0.3009, 0.7427], ["H", "2i", 0.1416, 0.6441, 0.0293], ["H", "2i", 0.1408, 0.8361, 0.4425], ["H", "2i", 0.1892, 0.9087, 0.536], ["H", "2i", 0.2743, 0.0268, 0.3113], ["H", "2i", 0.2766, 0.7308, 0.9373], ["H", "2i", 0.2853, 0.7006, 0.7864], ["H", "2i", 0.4008, 0.1787, 0.9939], ["H", "2i", 0.4187, 0.6166, 0.5581], ["H", "2i", 0.408, 0.65, 0.1478], ["H", "2i", 0.4902, 0.7772, 0.778], ["H", "2i", 0.4757, 0.0246, 0.3712], ["H", "2i", 0.4958, 0.5328, 0.3515]], "relaxed_in": "r²SCAN+U+rVV10 (U = 2.3 eV on Co)", "starting_structure": "a measured one from the Crystallography Open Database"}, "ground_state": {"method": "r²SCAN+U+rVV10", "program": "dft", "energy_above_hull_meV_per_atom": 239, "magnetic_order": "ferromagnetic", "kind_of_order_is_decided_in_this_method": false}, "notes_on_the_results": {"notes": ["They are fitted to E = −Σ J e·e over pairs of unit vectors, so a positive J favours parallel spins. There are 4 couplings, out to 13.5 Å, which take in those of longer bonds. Of the couplings, 1 is too small to tell from none, and taken as none. The fit misses the energies by 0.00 meV per spin, where those energies span 0.03 meV per spin.", "All of one atom's couplings add up to: Co −0.03 meV.", "Cooled in UppASD, the model ends in a spiral or canted state, 0.03 meV per spin below this order. In that state the Co–Co pairs at 6.49 Å that are parallel in this order have a mean cosine of −1.00, and the Co–Co pairs at 8.90 Å that are parallel in this order have a mean cosine of −1.00.", "In a classical Monte Carlo (UppASD) the cooled state orders at 0.04 K, against 0.12 K in mean field. Since that state isn't the collinear order that was calculated, neither of its temperatures is given as a value. In one direction its order has next to no stiffness, since its layers or chains are hardly coupled or since couplings cancel, and a lone layer or chain of such spins never quite orders. So the Monte Carlo's figure is only an estimate: the temperature at which the order spreads across the finite sample that was simulated, or across one of its layers. Whether and where the real crystal orders would depend on its anisotropy and on quantum fluctuations, which are left out.", "The remaining notes are on the crystal's structure and ground state.", "Its volume ends 7% smaller than in the measured structure from which it began. The calculation leaves out thermal and zero-point expansion.", "The magnetic order is undecided, since the lowest states are too close to rank with confidence."]}, "run_times": {"this_property": ["r²SCAN+U+rVV10 single point, 14 runs (138 atoms, spin-polarised): from 28 s (8 k-points) to 53 s (12 k-points) on 16 vCPUs (AMD EPYC), summing to 10 min.", "UppASD, classical Heisenberg Monte Carlo temperature scan with the model's ground state (1 spin and 3 couplings per cell, supercells of some thousands of spins): 56 s on 16 vCPUs (AMD EPYC).", "Together these used 2.9 vCPU-hours."]}}